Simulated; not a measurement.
{"step": "SiCl4* → SiCl3* + Cl*", "covered_by": "CH2CHCH2*, 4 in the cell, or 3.4 a nm²", "face": "CoSi(100)", "about": "Part of a network of reactions for the thermal atomic layer deposition of CoSi on itself. The slab was cut from the crystal at rev-vdW-DF2's lattice (a = 4.419 Å), and is 7.5 Å thick, with its lowest 50% of atoms held and Co and Si outermost. In rev-vdW-DF2 it had the lowest surface energy, by only 1 to 3%, of 29 endings of 6 low-index faces that aren't polar, each in its smallest cell, at chemical potentials midway between those of the film's equilibria with its two neighbouring solids. In rev-vdW-DF2's tests of this slab with Cl, CO and an adatom, a finer k-mesh than the energies' moved an energy of adsorption by up to 0.008 eV (0.5%), a wider cell (where the site was the same) by 0.005 eV (0.3%), and more held layers by 0.01 eV (0.7%), where the percentages are of those energies' mean size. The clean slab has no moment in rev-vdW-DF2, but r²SCAN+rVV10 has a magnetic state that is 20 meV an atom lower, which isn't used.", "method": "Plane-wave PAW DFT in our DFT code. rev-vdW-DF2 made the structures and vibrations, from starts that learned potentials proposed, and r²SCAN+rVV10, optB88-vdW and RPBE are single points on those structures. optB88-vdW is close kin to rev-vdW-DF2, so their agreement shows little. RPBE has no dispersion, so it binds large fragments too weakly, to the slab and to each other. A star marks what is adsorbed. Energies are electronic, with no zero-point energy unless they say so. PET-MAD ran with D3 dispersion. The slab is Co48Si48, with its lowest 48 atoms held, in a cell of 1.17 nm² by 25 Å, with a dipole correction. Its k-mesh is 2×2 shifted for structures and 3×3 for energies, which are extrapolated from a Gaussian smearing of 0.2 eV. Each energy had a search for lower electronic states. rev-vdW-DF2's also tested for a magnet, and the other methods have spin only where it found one. In a bond or a structure the slab's atoms are marked (s) and the layer's (l), and z is from the slab's highest atom under the layer alone. Atoms count as bonded within 1.22 times the sum of their covalent radii plus 0.1 Å, and hollows of different stacking aren't told apart. Wavenumbers are with the slab held still, so by the reduced mass the stretch of a bond to one of its atoms is too low, by up to about half where that atom is much the lighter. The layer is held still too, so the stretch of a heavy atom's bond to one of its light atoms can be several times too low. The layer's copies are spectators, and whatever the equation names is added to them. Every structure has that same count, which stay whole on the slab but are arranged anew, and its energy is taken against the layer alone, as its own search arranged it, which needn't be the lowest way. What is added can squeeze the spectators into the rest of a small cell, which can cost more than on a wide face at this coverage. Only a metal atom that is added, bare or in a complex, may bond to spectators, and not if one of its ligands is their like. Any other bond to one counts as another species, and so as another step. Whether such a layer would form, or last at a process's temperature, isn't tested here. Each reactant and product is at its lowest found, in a cell of its own with the whole layer. But SiCl4* was sought by landing the free molecule, so a lower form may lie behind a barrier. A path may pass through such a form, and the values still count from the given one.", "the_layer_alone_in_rev-vdW-DF2": {"copies_by_their_bonds": {"C to 1 Co (×2); C to 1 Si": 4}}, "search": "The learned potential PET-MAD began 18 scans and 40 guesses with the bonds half made, tried tops in 128 further arrangements of the spectators, and refined the lowest. DFT tried 1 of its lowest paths, and a lower one may exist. Moves between sites, of the spectators too, are taken to be faster than the step.", "known_errors": ["Against 15 barriers of small molecules on Ru, Rh, Ir and NiAl, derived from measurements (three are those of functionals that match molecular beams, one of them RPBE), the mean absolute error was 0.41 eV (46% of the mean size) in rev-vdW-DF2, 0.50 (55%) in r²SCAN+rVV10, 0.35 (39%) in optB88-vdW and 0.16 (18%) in RPBE. On average rev-vdW-DF2 put the 7 from the gas 0.56 eV (77%) too low, the 5 splittings on the surface 0.29 eV (31%) too low and the 3 recombinations 0.28 eV (22%) too high. In rev-vdW-DF2, 29 differences between them of over 0.2 eV (0.87 on average) were 58% off, and 86% had the right sign. So rev-vdW-DF2 missed our pass mark (0.2 eV and 25%, with differences under 50% off and 85% right in sign). RPBE met it. Trends between faces are barely tested. No measured case had a halogen, a precursor or a large ligand, or was on Mo or a silicide.", "That check is of clean faces. Among spectators only two values were checked, water's binding among O on Ru and CO's barrier to burning among O on Rh (with 0.44 of a layer, against the measured 0.5), and the mean absolute error was 0.18 eV (20% of the mean size) in rev-vdW-DF2, 0.33 (37%) in r²SCAN+rVV10, 0.18 (21%) in optB88-vdW and 0.27 (30%) in RPBE. These are too few for a pass.", "A lower arrangement may exist. A fragment that is no step's reactant has seldom had such a start.", "Of 161 random states and tops on covered faces, a search twice as long from another seed found one lower by over 0.1 eV for 29 (18%), by 1.12 eV at most, and only a higher one for 25. It found one for 1 of the 2 that had none.", "In 14 random cases with no spin in the narrower cells, VASP's r²SCAN+rVV10 gave the saddles' heights over their two ends within 0.008 eV of this program's on average (1.0% of their mean size), and 0.04 eV at worst."], "outcome": "The top is a saddle that was converged on DFT's forces, with a negative curvature along its mode. DFT relaxations from its two sides gave the structures before and after it. Those could stop at 0.05 eV/Å, so either may be a shelf and no true minimum.", "top_above_the_reactants_eV": {"covered": {"rev-vdW-DF2": 0.94, "r²SCAN+rVV10": 1.2, "optB88-vdW": 0.97, "RPBE": 1.97, "range": "1.03 eV, 81% of their mean size (0.26 eV without RPBE)"}, "clean": {"rev-vdW-DF2": 0.52, "r²SCAN+rVV10": 0.64, "optB88-vdW": 0.57, "RPBE": 0.82}}, "top_above_the_free_molecule_eV": {"covered": {"rev-vdW-DF2": 0.57, "r²SCAN+rVV10": 0.76, "optB88-vdW": 0.42, "RPBE": 2.32, "range": "1.90 eV, 187% of their mean size (0.34 eV without RPBE)", "signs": "agree"}, "clean": {"rev-vdW-DF2": -0.11, "r²SCAN+rVV10": -0.1, "optB88-vdW": -0.15, "RPBE": 1.08}}, "rise_of_the_top_from_the_clean_face_eV": {"rev-vdW-DF2": 0.68, "r²SCAN+rVV10": 0.86, "optB88-vdW": 0.57, "RPBE": 1.24, "range": "0.67 eV, 80% of their mean size (0.29 eV without RPBE)", "signs": "agree"}, "rates": {"about": "By transition-state theory, at kT/h over the highest in free energy of the top and the two sides, with no tunnelling, diffusion or count of equivalent paths. Where two fragments meet, a constant is per site, and is to be multiplied by both coverages. The adsorbate's atoms vibrate harmonically on a rigid slab, with imaginary modes and those under 50 cm⁻¹ raised to that, which understates the entropy of what is loosely bound. They leave out the layer's own vibrations and the entropy of its arrangements. The products apart have no energy here, so no rise to them is counted.", "°C": [200, 300, 400], "forward": {"rev-vdW-DF2_zero_point_change_to_the_top_eV": -0.05, "rev-vdW-DF2_prefactor_over_the_top_at_300_°C_per_s": "3.1e+12", "log10_rate_constant_per_s": {"rev-vdW-DF2": [3.0, 4.7, 5.9], "r²SCAN+rVV10": [0.3, 2.4, 4.0], "optB88-vdW": [2.7, 4.4, 5.7], "RPBE": [-8.0, -4.4, -1.8], "range": [11.0, 9.1, 7.7], "range_without_RPBE": [2.7, 2.3, 1.9]}}, "from_the_gas": {"about": "Of an ideal gas that is trapped at every collision, and then either leaves or takes this step, on 15 sites a nm². It assumes a free way to where the path begins, which may be a ready hole in the layer, so the real chance may be orders of magnitude lower.", "collisions_per_site_and_s_at_10_Pa": [6200.0, 5600.0, 5200.0], "log10_chance_per_collision_if_the_way_in_is_free": {"rev-vdW-DF2": [-9.5, -8.2, -7.3], "r²SCAN+rVV10": [-11.5, -9.9, -8.8], "optB88-vdW": [-7.9, -6.9, -6.2], "RPBE": [-28.1, -23.6, -20.4], "range": [20.2, 16.7, 14.2], "range_without_RPBE": [3.6, 3.0, 2.6]}}}, "in_rev-vdW-DF2": {"apart": {"SiCl4*": "it lies clear of the slab", "Cl*": "Cl to 1 Co"}, "along_the_path": {"before": {"eV_against_the_top_on_the_structures_mesh": -0.68, "parting_Cl1–Si2_Å": 2.04, "bonded": "it lies clear of the slab"}, "top": {"eV_against_the_top_on_the_structures_mesh": 0.0, "parting_Cl1–Si2_Å": 2.57, "bonded": "Cl to 1 Co (×2)"}, "after": {"eV_against_the_top_on_the_structures_mesh": -0.12, "parting_Cl1–Si2_Å": 3.18, "bonded": "Cl to 1 Co (×2)"}}, "at_the_top": {"bonds_to_the_slab_Å": {"Cl1–Co(s)": [2.24], "Cl3–Co(s)": [2.34]}, "own_bonds_Å": {"Cl1–Si2": 2.57, "Si2–Cl3": 2.25, "Si2–Cl4": 2.13, "Si2–Cl5": 2.11}, "bader_charge_e": -0.71, "bader_charges_e": {"Cl1": -0.52, "Si2": 1.86, "Cl3": -0.65, "Cl4": -0.69, "Cl5": -0.71}, "work_function_eV": {"the_layer_alone": 4.07, "with_it": 5.03}, "moment_of_the_cell_μB": 0.43, "wavenumbers_cm-1": "56i 11 46 63 74 90 113 121 147 164 210 217 294 428 467", "to_the_nearest_spectators_Å": ["Cl1–H(l) 2.46", "Cl3–H(l) 2.53", "Cl3–H(l) 2.62"], "structure_Å": "Cl1 0.00 0.00 2.01; Si2 1.62 -1.24 3.57; Cl3 2.70 -2.60 2.14; Cl4 3.13 -1.11 5.06; Cl5 0.20 -2.58 4.36; Co(s) -0.31 0.15 -0.20; Co(s) 2.67 -2.83 -0.19; H(l) -1.90 1.52 2.38; H(l) 3.67 -4.90 2.58; H(l) 4.34 -0.56 1.93"}}, "notes": ["SiCl4* is bound differently on the clean face (Cl to 1 Co), so the two faces' values are of unlike states.", "In RPBE the reactant lies above the free molecule at this structure, so barriers and rates from that state mean little there."], "doubts": ["Some of these results are doubtful; see the notes after them."], "notes_on_the_results": {"doubts": ["The top has a moment, but r²SCAN+rVV10 would make the whole slab a magnet. So that method ran without spin, and its energy includes rev-vdW-DF2's change with spin, of -0.01 eV."]}, "run_times": ["a search for a fragment's layers with the learned potential PET-MAD (176 atoms): 5,891 s on 16 vCPUs (AMD EPYC).", "anneals by molecular dynamics, and relaxations with a learned potential, and not DFT (128 atoms): 136 s on one shared H100.", "relaxations with a learned potential, and not DFT (128 atoms): 2 s on one shared H100.", "rev-vdW-DF2 relaxation of a slab in our DFT code, 5 runs (128 atoms): 123 to 301 s each on 16 vCPUs (AMD EPYC).", "rev-vdW-DF2 single point on a slab in our DFT code, with a search for lower electronic states, 5 runs (128 to 133 atoms): 40 to 2,925 s each on 16 vCPUs (AMD EPYC, Intel Xeon).", "a search for a fragment's poses with the learned potential PET-MAD (101 atoms): 779 s on 16 vCPUs (AMD EPYC).", "a search for a step's saddles with the learned potential PET-MAD, 2 runs (101 to 133 atoms): 3,073 to 4,027 s each on 16 vCPUs (AMD EPYC, Intel Xeon).", "a search for a fragment's poses among spectators with the learned potential PET-MAD (133 atoms): 493 s on 16 vCPUs (Intel Xeon).", "rev-vdW-DF2 search for a saddle and its ends in our DFT code, with the learned potential PET-MAD choosing the steps (133 atoms): 579 s on 16 vCPUs (AMD EPYC).", "r²SCAN+rVV10 single point on a slab in our DFT code, with a search for lower electronic states, 2 runs (128 to 133 atoms): 271 to 500 s each on 16 vCPUs (Intel Xeon).", "optB88-vdW single point on a slab in our DFT code, with a search for lower electronic states (128 atoms): 144 s on 16 vCPUs (Intel Xeon).", "RPBE single point on a slab in our DFT code, with a search for lower electronic states (128 atoms): 55 s on 16 vCPUs (AMD EPYC).", "optB88-vdW single point on a slab in our DFT code, with a search for lower electronic states (133 atoms): 1,152 s on 32 vCPUs (AMD EPYC).", "RPBE single point on a slab in our DFT code, with a search for lower electronic states (133 atoms): 464 s on 32 vCPUs (AMD EPYC).", "rev-vdW-DF2 force constants of an adsorbate by finite differences in our DFT code (133 atoms): 1,981 s on 16 vCPUs (Intel Xeon)."]}